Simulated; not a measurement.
{"formula": "La3Al2Ge4", "space_group": "C2/m", "property": "optical response and colour of a metal", "method": {"name": "r²SCAN", "program": "dft", "known_error": "In our tests on 21 metals, its reflectance near 633 nm missed the measured one by 4 percentage points in the median, but by 19 to 28 in copper, TiN and AuAl₂, and in an earlier test by 38 in VN."}, "notes": ["The spectrum is that of independent particles, without local fields or spin–orbit coupling. The free electrons' damping isn't calculated, but taken as 0.1 eV. The transitions between bands are smeared by 0.1 eV, and their lifetimes, which would smooth peaks and dips, are left out.", "A reflectance is a flat surface's at normal incidence, and the colour is that of its mirror reflection in daylight. They and ε are means over polarisations. The film is free-standing and has that mean ε, and the sunlight is AM1.5G. The sphere is far smaller than the wavelength, and a value for a range is a mean over photon energy. The dip is the lowest clear local minimum from 390 to 750 nm, and its place is only rough.", "r²SCAN misplaces the f levels of La, so the transitions from or to them are unreliable.", "The lowest plasmon is taken as the first energy at which ε₁ rises through zero with an ε₂ under 2, or under 5 if that zero is sharp. The strongest peak of energy loss can lie far higher. Over 8 eV ε₁ often grazes zero, so the plasmon can be many eV wide, and another zero could have counted. Its energy hasn't been tested against measurement."], "values": {"unscreened_plasma_energy_of_free_electrons_eV": 3.09, "least_unscreened_plasma_energy_over_polarisations_eV": 2.68, "polarisation_of_plasmon_and_onset": "in the direction in which the crystal conducts best", "lowest_plasmon_eV": 14.03, "interband_onset_eV": null, "reflectance_percent": {"450 nm": 49, "550 nm": 51, "633 nm": 54, "650 nm": 54}, "permittivity_at_633_nm": {"ε1": 1.4, "ε2": 22}, "dip_in_reflectance": {"wavelength_nm": 500, "reflectance_percent": 48}, "interband_ε2": {"0.5 eV": 66, "0.75 eV": 39, "1 eV": 28, "1.25 eV": 24, "1.5 eV": 24, "2 eV": 21, "3 eV": 18, "5 eV": 8.5}, "colour_CIELAB": {"L*": 77, "a*": 2, "b*": 2, "C*": 3}, "sunlight_absorbed_by_an_opaque_piece_percent": 45, "daylight_through_a_10_nm_film_percent": 24, "width_of_hyperbolic_range_eV": 0.0, "absorption_of_a_small_sphere_in_water_um2_per_um3": {"400 to 700 nm": 13, "700 to 1350 nm": 5.2}, "mean_interband_ε2_from_800_to_2500_nm": 33}, "structure": {"cell": {"a": 11.778, "b": 4.26, "c": 9.017, "beta": 111.79}, "sites": [["La", "2a", 0, 0, 0], ["La", "4i", 0.3832, 0, 0.3096], ["Al", "4i", 0.317, 0, 0.6691], ["Ge", "4i", 0.1017, 0, 0.4008], ["Ge", "4i", 0.2829, 0, 0.9404]], "relaxed_in": "r²SCAN", "starting_structure": "a calculated one from the Alexandria database"}, "ground_state": {"method": "r²SCAN", "program": "dft", "energy_above_hull_meV_per_atom": 72, "magnetic_order": "none"}, "notes_on_the_results": {"notes": ["The free electrons' plasma energy is 3.09 eV (3.3 along b, 3.2 at 16° from c and 2.7 at 38° from a). The plasmon is given for light polarised in the direction in which the crystal conducts best. That polarisation's ε₁ first rises through zero at 0.95 eV, but with an ε₂ of 29 that is too damped to count as a plasmon. The lowest zero that is sharp, or has little loss, is the plasmon at 14.03 eV.", "For light polarised in the direction in which the crystal conducts best, the ε₂ of the transitions between bands is already over 1 at 0.3 eV, the lowest energy that is looked at, so no onset is given. A clear window, in which it stays under 1 just above the plasmon, is looked for only where the plasmon lies under 5 eV.", "At 633 nm, by axis, ε is −3.5 + 24i at 3° from c, 1.3 + 22i along b and 6.4 + 19i nearly perpendicular to the bc plane. Depending on the polarisation, the reflectance runs from 49 to 59%, a contrast of 10 points.", "The absorption of a small sphere of it in water has no strong, clear peak between 0.5 and 5 eV, but rises to 62 μm² per μm³ by 5 eV. The sphere's plasmon needs ε₁ near −3.5 and a small ε₂.", "From 1.78 eV to 2.44 eV, ε₁ is negative for one polarisation and positive for another, and that is the widest of several such stretches. But to count as hyperbolic it has to be larger in size than ε₂ in both, and no such range is 0.05 eV wide. Within that stretch it comes nearest at 2.04 eV, where ε is −3.7 + 22i at 3° from c and 6.0 + 19i nearly perpendicular to the bc plane.", "The remaining notes are on the crystal's structure and ground state.", "Another structure of this formula, one from Alexandria in space group C2/m too but with its atoms arranged differently, lies 15 meV per atom below the crystal."]}, "run_times": {"this_property": ["r²SCAN single point with independent-particle optics (9 atoms, 288 k-points, 144-point k-mesh for the optics, 144 bands, k·p interpolation between the k-points): 2.4 min on 4 vCPUs (AMD EPYC)."]}}